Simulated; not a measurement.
{"formula": "Cs2UI4Br2", "space_group": "P-1", "property": "electric field gradients and quadrupole couplings", "method": {"name": "r²SCAN+U (U = 1 eV on uranium)", "program": "dft", "known_error": "In our tests on 74 crystals, none a known magnet or with a U, 83 quadrupole couplings lay typically 10% from the measured ones, but small ones can be far off, and in four salts with nearly degenerate d orbitals Fe's Mössbauer splittings were mostly 1.6 to 3 times too large."}, "notes": ["The gradients are for atoms at rest. Vzz is the tensor's principal value of largest size. A coupling is the size of eQVzz/h, for the isotope's tabulated quadrupole moment Q (Stone, IAEA, INDC(NDS)-0833, 2021). A site's number counts its element's sites in the structure's order.", "Spin–orbit coupling is left out, which can move the gradients at and beside U and I. In our tests it moved some heavy elements' by next to nothing, and Bi's in Bi₂Se₃ by over half.", "The gradients are those of the magnetic state, whose order, uneven filling of the orbitals or slight distortion can give a site a gradient or an asymmetry that the structure's symmetry forbids. Where it makes a site's atoms differ, the largest is given. An NQR line leaves out the hyperfine field of that order, which would split it.", "The remaining notes are on the crystal's structure and ground state.", "The ground state's moments on uranium are the spins alone, without the orbital moments that spin–orbit coupling brings. The real moments on uranium, and their order, may be quite different, or they may vanish.", "In our tests on UO₂, CeO₂ and CeF₃, the gap in r²SCAN+U was about 1 to 3 eV too narrow (against the measured gaps in Chen and Kaltsoyannis, J. Phys. Chem. C 126, 11426, 2022; Lukens et al., Chemical Science, 2023; and Itoh et al., Journal of Luminescence, 2009).", "With spin–orbit coupling a gap in r²SCAN+U is usually too narrow, so it needn't be nearer the real one than the gap without.", "r²SCAN+U can choose the wrong magnetic order, or give one to a crystal that really has none."], "caution": "Some of these results are doubtful; see the notes after them.", "structure": {"cell": {"a": 6.902, "b": 8.14, "c": 8.223, "alpha": 62.86, "beta": 85.55, "gamma": 85.17}, "sites": [["Cs", "2i", 0.2762, 0.3256, 0.3536], ["U", "1a", 0, 0, 0], ["I", "2i", 0.2132, 0.3525, 0.8576], ["I", "2i", 0.2243, 0.83, 0.3522], ["Br", "2i", 0.2788, 0.8591, 0.8337]], "relaxed_in": "r²SCAN+U (U = 1 eV on uranium)", "starting_structure": "a calculated one from the Alexandria database"}, "values": {"sites": {"Cs": {"Vzz_1e21_V_per_m2": -0.95, "asymmetry": 0.41, "isotope": "133Cs", "quadrupole_coupling_size_MHz": 0.079, "highest_NQR_line_MHz": 0.017}, "U": {"Vzz_1e21_V_per_m2": null}, "I1": {"Vzz_1e21_V_per_m2": 15.0, "asymmetry": 0.45, "isotope": "127I", "quadrupole_coupling_size_MHz": 250, "highest_NQR_line_MHz": 72.4}, "I2": {"Vzz_1e21_V_per_m2": 14.8, "asymmetry": 0.38, "isotope": "127I", "quadrupole_coupling_size_MHz": 246, "highest_NQR_line_MHz": 71.8}, "Br": {"Vzz_1e21_V_per_m2": 9.07, "asymmetry": 0.5, "Vzz_axis": "towards a neighbouring U", "isotope": "79Br", "quadrupole_coupling_size_MHz": 67.7, "highest_NQR_line_MHz": 35.2}}}, "ground_state": {"method": "r²SCAN+U", "program": "dft", "energy_above_hull_meV_per_atom": 10, "magnetic_order": "ferromagnetic", "kind_of_order_is_decided_in_this_method": false}, "notes_on_the_results": {"notes": ["In 10²¹ V/m², Vzz comes out as +11.3 (asymmetry 0.85) at U. That isn't given as a value, since the f shell may be partly filled, and this calculation can't be relied on for which of its orbitals are filled.", "By Löwdin's projections, Br's p orbital along the axis of Vzz holds 1.69 electrons, and the two across it 1.81 each on average. These counts move charge from anions to cations, so they compare only between sites with like neighbours, and to about 0.03 electron. In our tests an imbalance of under 0.2 electron followed the gradient poorly.", "Where the asymmetry is near 1, Vzz's sign and axis say little.", "The remaining notes are on the crystal's structure and ground state.", "The crystal's relaxation began in space group C2/m with 9 atoms in the primitive cell, and didn't keep that symmetry.", "The magnetic order is undecided, since the lowest states are too close to rank with confidence.", "The gap depends on the order: in r²SCAN+U and on the same k-points, another state, with opposed spins and no net moment, has a gap that is 0.14 eV wider.", "The electrons with a U may settle in several states, and this is the lowest that a search found in this cell. An order of f orbitals can distort a crystal far more here than it really does."]}, "run_times": {"this_property": ["r²SCAN+U single point with electric field gradients (9 atoms, 120 k-points, spin-polarised): 76 s on 16 vCPUs (Intel Xeon).", "r²SCAN+U single point (9 atoms, 120 k-points, spin-polarised): 1.8 min on 16 vCPUs (Intel Xeon).", "Together these used 50 vCPU-minutes."]}}